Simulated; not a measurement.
{"step": "C2H6* → C2H5* + H*", "face": "Mo(111)", "about": "Part of a network of reactions for the thermal atomic layer deposition of Mo on itself. The slab was cut from the crystal at rev-vdW-DF2's lattice (a = 3.149 Å), and is 9.7 Å thick, with its lowest 50% of atoms held. In rev-vdW-DF2 its surface energy is 8% above that of the lowest face that was tried, (110). In rev-vdW-DF2's tests of this slab with Cl, CO and an adatom, a finer k-mesh than the energies' moved an energy of adsorption by up to 0.03 eV (1.5%), a wider cell (where the site was the same) by 0.010 eV (0.6%), and more held layers by 0.06 eV (3.7%), where the percentages are of those energies' mean size.", "method": "Plane-wave PAW DFT in our DFT code. rev-vdW-DF2 made the structures and vibrations, from starts that learned potentials proposed, and r²SCAN+rVV10, optB88-vdW and RPBE are single points on those structures. optB88-vdW is close kin to rev-vdW-DF2, so their agreement shows little, and RPBE has no dispersion, so it binds large fragments too weakly. A star marks what is adsorbed. Each fragment is alone in its cell on a clean face, where a film that grows is crowded and rough. Energies are electronic, with no zero-point energy unless they say so. The slab is Mo84, with its lowest 42 atoms held, in a cell of 1.20 nm² by 27.5 Å, with a dipole correction. Its k-mesh is 2×2 shifted for structures and 3×3 shifted for energies, which are extrapolated from a Gaussian smearing of 0.2 eV. Each energy had a search for lower electronic states. rev-vdW-DF2's also tested for a magnet, and the other methods have spin only where it found one. Wavenumbers are with the slab held still, so by the reduced mass the stretch of a bond to one of its atoms is too low, by up to about half where that atom is much the lighter. Reactants and products are each at their lowest found, and apart, from runs that aren't among those timed here. Free molecules and solids were relaxed in rev-vdW-DF2 too, in cells and meshes of their own, and each method has one cutoff for them and the slab. Atoms count as bonded within 1.22 times the sum of their covalent radii plus 0.1 Å, and hollows of different stacking aren't told apart.", "search": "The learned potential PET-MAD began 18 scans and 40 guesses with the bonds half made, and refined the lowest, which it also tried at 24 other places. Another learned potential climbed from 32 copies of the lowest tops. DFT tried 4 of the lowest paths, and a lower one may exist. Moves between sites and conformers are taken to be faster than the step. One calculator jumped between all these structures, which is the likely cause of any warning on its trajectory's energy.", "known_errors": ["Against 15 barriers of small molecules on Ru, Rh, Ir and NiAl, derived from measurements (three are those of functionals that match molecular beams, one of them RPBE), the mean absolute error was 0.41 eV (46% of the mean size) in rev-vdW-DF2, 0.50 (55%) in r²SCAN+rVV10, 0.35 (39%) in optB88-vdW and 0.16 (18%) in RPBE. On average rev-vdW-DF2 put the 7 from the gas 0.56 eV (77%) too low, the 5 splittings on the surface 0.29 eV (31%) too low and the 3 recombinations 0.28 eV (22%) too high. In rev-vdW-DF2, 29 differences between them of over 0.2 eV (0.87 on average) were 58% off, and 86% had the right sign. So rev-vdW-DF2 missed our pass mark (0.2 eV and 25%, with differences under 50% off and 85% right in sign). RPBE met it. Trends between faces are barely tested. No measured case had a halogen, a precursor or a large ligand, or was on Mo or a silicide.", "A random 162 steps were searched again on PET-MAD alone, about three times as hard and from another seed. In rev-vdW-DF2 its top was over 0.1 eV lower (about 14% of a typical barrier) in 24, and that much higher in 11. Only 10 of the lower ones were converged saddles that lead to the products, and those were at most 0.5 eV lower.", "As a test of the program alone, VASP made r²SCAN+rVV10 single points on the same structures for 1099 steps of smaller fragments without spin. Its barriers differed from our DFT code's by a mean 0.004 eV (0.6% of their mean size), and by at most 0.03."], "outcome": "The top is a saddle that was converged on DFT's forces, with a negative curvature along its mode. DFT relaxations from its two sides gave the structures before and after it. Those could stop at 0.05 eV/Å, so either may be a shelf and no true minimum.", "top_above_the_reactants_eV": {"rev-vdW-DF2": 0.55, "r²SCAN+rVV10": 0.59, "optB88-vdW": 0.63, "RPBE": 0.78, "range": "0.23 eV, 36% of their mean size (0.08 eV without RPBE)"}, "top_above_the_free_molecule_eV": {"rev-vdW-DF2": 0.25, "r²SCAN+rVV10": 0.18, "optB88-vdW": 0.3, "RPBE": 0.93, "range": "0.75 eV, 181% of their mean size (0.12 eV without RPBE)", "signs": "agree"}, "reaction_energy_eV": {"rev-vdW-DF2": -0.36, "r²SCAN+rVV10": -0.52, "optB88-vdW": -0.3, "RPBE": 0.02, "range": "0.54 eV, 180% of their mean size (0.22 eV without RPBE)", "signs": "too near zero to tell"}, "rates": {"about": "By transition-state theory, at kT/h over the highest in free energy of the top and the two sides, with no tunnelling, diffusion or count of equivalent paths. Where two fragments meet, a constant is per site, and is to be multiplied by both coverages. The adsorbate's atoms vibrate harmonically on a rigid slab, with imaginary modes and those under 50 cm⁻¹ raised to that, which understates the entropy of what is loosely bound.", "°C": [200, 300, 400], "forward": {"rev-vdW-DF2_zero_point_change_to_the_top_eV": -0.17, "rev-vdW-DF2_prefactor_over_the_top_at_300_°C_per_s": "7.0e+11", "log10_rate_constant_per_s": {"rev-vdW-DF2": [7.8, 8.5, 9.0], "r²SCAN+rVV10": [7.4, 8.2, 8.8], "optB88-vdW": [6.9, 7.8, 8.4], "RPBE": [5.3, 6.5, 7.3], "range": [2.5, 2.0, 1.7], "range_without_RPBE": [0.9, 0.7, 0.6]}}, "backward": {"rev-vdW-DF2_zero_point_change_to_the_top_eV": 0.03, "rev-vdW-DF2_prefactor_over_the_top_at_300_°C_per_s": "1.7e+13", "log10_rate_constant_per_s": {"rev-vdW-DF2": [3.3, 5.0, 6.3], "r²SCAN+rVV10": [1.1, 3.3, 4.8], "optB88-vdW": [2.9, 4.7, 6.0], "RPBE": [4.8, 6.3, 7.4], "range": [3.7, 3.0, 2.6], "range_without_RPBE": [2.2, 1.7, 1.5]}}, "from_the_gas": {"about": "Of an ideal gas that is trapped at every collision, and then either leaves or takes this step, on 15 sites a nm².", "collisions_per_site_and_s_at_10_Pa": [15000.0, 13000.0, 12000.0], "log10_chance_per_collision": {"rev-vdW-DF2": [-3.8, -3.5, -3.2], "r²SCAN+rVV10": [-3.1, -2.9, -2.7], "optB88-vdW": [-4.4, -4.0, -3.6], "RPBE": [-11.1, -9.5, -8.3], "range": [8.0, 6.6, 5.6], "range_without_RPBE": [1.3, 1.1, 0.9]}}}, "in_rev-vdW-DF2": {"apart": {"C2H6*": "no bond to the slab", "C2H5*": "C to 1 Mo", "H*": "H to 2 Mo"}, "along_the_path": {"before": {"eV_against_the_top_on_the_structures_mesh": -0.53, "parting_C5–H7_Å": 1.12, "bonded": "no bond to the slab"}, "top": {"eV_against_the_top_on_the_structures_mesh": 0.0, "parting_C5–H7_Å": 1.49, "bonded": "C to 1 Mo (×2); H to 1 Mo; H to 2 Mo"}, "after": {"eV_against_the_top_on_the_structures_mesh": -0.41, "parting_C5–H7_Å": 2.49, "bonded": "C to 1 Mo (×2); H to 1 Mo; H to 3 Mo"}}, "at_the_top": {"bonds_to_the_slab_Å": {"C1–Mo(s)": [2.49], "H3–Mo(s)": [2.01], "C5–Mo(s)": [2.29], "H7–Mo(s)": [1.83, 2.13]}, "own_bonds_Å": {"C1–H2": 1.1, "C1–H3": 1.16, "C1–H4": 1.1, "C1–C5": 1.52, "C5–H6": 1.1, "C5–H8": 1.09}, "bader_charge_e": -0.29, "bader_charges_e": {"C1": -0.06, "H2": 0.03, "H3": -0.04, "H4": 0.04, "C5": -0.2, "H6": 0.03, "H7": -0.13, "H8": 0.03}, "work_function_eV": {"clean": 4.27, "with_it": 3.83}, "d_band_centre_of_the_bonded_atoms_when_clean_eV": -0.15, "largest_move_of_a_slab_atom_Å": 0.2, "wavenumbers_cm-1": "823i 63 66 131 170 271 285 479 784 960 984 1026 1117 1170 1320 1390 1404 1551 1587 2293 2964 2996 3031 3060", "structure_Å": "C1 0.00 0.00 2.56; H2 -0.52 0.85 3.02; H3 0.44 0.48 1.59; H4 0.92 -0.24 3.11; C5 -0.90 -1.21 2.37; H6 -0.44 -2.14 2.70; H7 -1.50 -1.81 1.14; H8 -1.89 -1.08 2.81; Mo(s) -0.46 -0.65 0.19; Mo(s) -2.17 -2.62 -0.71"}}, "notes": ["In RPBE the reactant lies above the free molecule at this structure, so that method's rates here mean little.", "No barrier was sought between the gas and its adsorbed state."], "run_times": ["a search for a fragment's poses with the learned potential PET-MAD (92 atoms): 200 s on 16 vCPUs (Intel Xeon).", "a search for a step's saddles with the learned potential PET-MAD (92 atoms): 547 s on 16 vCPUs (AMD EPYC).", "rev-vdW-DF2 search for a saddle and its ends in our DFT code, with the learned potential PET-MAD choosing the steps, 2 runs (92 atoms): 850 to 1,844 s each on 16 vCPUs (AMD EPYC).", "rev-vdW-DF2 relaxation of a slab in our DFT code (84 atoms): 71 s on 16 vCPUs (Intel Xeon).", "rev-vdW-DF2 single point on a slab in our DFT code, with a search for lower electronic states, 3 runs (84 to 92 atoms): 73 to 595 s each on 16 vCPUs (AMD EPYC, Intel Xeon).", "r²SCAN+rVV10 single point on a slab in our DFT code, with a search for lower electronic states, 2 runs (84 to 92 atoms): 220 to 549 s each on 16 vCPUs (AMD EPYC, Intel Xeon).", "optB88-vdW single point on a slab in our DFT code, with a search for lower electronic states, 2 runs (84 to 92 atoms): 70 to 98 s each on 16 vCPUs (AMD EPYC).", "RPBE single point on a slab in our DFT code, with a search for lower electronic states, 2 runs (84 to 92 atoms): 80 to 264 s each on 16 vCPUs (AMD EPYC, Intel Xeon).", "searches for saddles and their ends with a learned potential, and not DFT (92 atoms): 22 s on one shared H100.", "rev-vdW-DF2 force constants of an adsorbate by finite differences in our DFT code, 2 runs (92 atoms): 1,150 to 1,504 s each on 16 vCPUs (Intel Xeon)."]}